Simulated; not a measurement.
{"film": "amorphous In–Ga–Zn oxide (In:Ga:Zn = 1:1:2)", "defect": "one added F", "series": "Added F atoms in amorphous In–Ga–Zn oxide (In:Ga:Zn = 1:1:2), from site to site", "method": "Plane-wave PAW DFT in our DFT code, at the one k-point (¼, ¼, ¼) and at the film's own fixed lattice. r²SCAN found the structures, with the middle of a smooth cutoff at 330 eV in the searches and then at 540 eV. HSE06, DD-PBE0 and HISS are single points at those structures, at 510 eV. DD-PBE0 has 1/ε∞ = 0.28 of exact exchange, by the film's calculated ε∞, and HISS is a double range-separated hybrid. An even number of electrons was relaxed without spin, and then tested for a lower magnetic state in r²SCAN, but not in the hybrids. \"HSE06, relaxed\" is no single point, but has each structure converged again in HSE06. At each charge DFT relaxed starting structures about the site. Where a first round of those gave a form of the wanted sort, with an even number of electrons, a learned potential proposed more. The lowest form of that sort was taken, which needn't be the lowest in the cell. Where hops were searched, it then settled, step by step, into any lower minimum that it reaches with its charge kept, either over less than 0.2 eV or, if that minimum is no hop away, by a way no higher than its lowest hop. The film wasn't annealed about it. Only the ion F⁻ was searched, between the film's atoms or in the place of an O that it pushes out. The first starts lay within about 3.5 Å of the chosen O, and were followed wherever they relaxed to. A formation energy has the Fermi level at the same method's conduction edge, counts F from ½F₂ at rest, and has Kumagai and Oba's correction for a charge's images. The edges are from a 2×2×2 mesh through Γ. Electrons that spread over more than a quarter of the atoms are the band's, and give no value. Atoms' charges and spins, lengths and harmonic wavenumbers are r²SCAN's, the last with all but the defect's own atoms held. A free energy adds the ideal gases, those atoms' modes and an O₂'s spin states, less the chosen O's three modes for each O of the film that those atoms include or replace, and no other change in the film's vibrations or edges. To see whether the glass itself had relaxed, each of r²SCAN's forms was undone and relaxed, which can miss a gain. A form one hop away wasn't, and may include one. It's the end of a hop that was recorded, and others may end lower. In, Ga and Zn count as bonded to O, F or N within 2.65, 2.35 and 2.5 Å, and to Cl within 0.35 more. Two anions are bonded within 2.1 Å, or 2.3 with Cl. A metal's count of O leaves out an added O₂. Its bond to O is broken or made if it passes that length by 0.15 Å on both sides. Coordinates are in Å from the middle of the defect's anions, or from the O that has most of a lone hole, as are a form's distances to the chosen site and to other forms. The film's change leaves out any atom that is added or taken out, with its bonds.", "film's_making": "The film is modelled by 8 cubic, periodic and stoichiometric cells of 162 atoms, with no surface and no hydrogen of their own. A learned potential cooled each from a melt, at 30 K/ps from 1,900 to 700 K, at no pressure. Most compositions were cooled more slowly, but those like this one then tend to crystallise. r²SCAN relaxed the cells to zero pressure, though a cube keeps a shear stress of about 1 GPa, and aged them: it put a vacancy (neutral, and +2) or a proton at each O, or a hydride beside each metal atom, relaxed, undid that and relaxed again, and kept any form that was over 0.04 eV lower with no O–O or metal–metal bond. A wider search can still find lower ones. A sputtered or ALD film isn't made so, and its structure may differ.", "known_errors": "At 30 sites of ten such defects in three compositions, r²SCAN's search was repeated with up to twice the starts and other random shakes. Of their 55 forms, 51 kept their energy within 0.05 eV. The other four differed by 0.3 to 0.5 eV (20 to 35% of r²SCAN's mean gap), two each way, so a search can miss a lower form. In cells four times as large, relaxed again in r²SCAN at the lower cutoff and with no new search, 55 formation energies moved by 0.13 eV, and 39 levels by 0.12 (root mean squares; both about 9% of that gap). Those of charged added O, of two holes and of two trapped electrons moved by up to 0.5. At the same structures, 16 r²SCAN levels differed in VASP by 0.04 eV, and 47 formation energies by 0.08 (root mean squares; 3 and 6% of that gap).", "lab_check": "No energy or level of this defect in an amorphous film was compared with a measurement, so those and their trends with composition are unchecked. In crystals, the enthalpies of making ZnF₂ and GaF₃ from their metals' oxides and F₂, with O₂ given off, were compared with measured ones, at 298 K and with r²SCAN's harmonic modes. HSE06's were 2.5% off (0.05 eV for each F; a root mean square), within our bar of 0.2 eV, r²SCAN's and DD-PBE0's 3%, and HISS's 6%. HSE06's gap of amorphous InGaZnO₄ is 21% under measured ones, and DD-PBE0's and HISS's are 8 to 9% over.", "cell": {"atoms": "In18 Ga18 Zn36 O90", "side_Å": 12.73, "film's_density_g/cm³": 5.67}, "site": "cell 4, site 136, an O that was chosen at random, apart from its cell's others", "cell's_gap_eV": {"r²SCAN": 1.33, "HSE06": 2.48, "DD-PBE0": 3.46, "HISS": 3.37, "HSE06, relaxed": 2.56}, "calculated_static_permittivity_in_the_correction": 11.5, "charges": [{"charge": "−1", "starting_structures": "63", "it_is": "a fluoride ion", "its_anions": [{"atom": "F", "its_metals_(and_how_many_O_each_has)": "Zn at 2.03 Å (4 O), Zn at 2.14 Å (4 O), In at 2.20 Å (5 O)", "Bader_charge_e": -0.8}], "from_the_chosen_site_Å": 5.12, "film's_change": {"furthest_move": "O by 2.23 Å", "move_over_0.5_Å": "4 O and 2 Zn", "bonds_broken": "1 In–O, 1 Ga–O and 3 Zn–O", "bonds_made": "1 In–O and 4 Zn–O"}, "atoms_within_3.5_Å_xyz": "F 0.00 0.00 0.00; Zn 1.71 -0.05 1.10; Zn -1.42 0.50 1.52; In -0.96 0.94 -1.74; O 2.56 0.43 -0.78; O -2.15 1.75 -0.06; O -2.09 -1.26 1.33; O -2.22 -0.78 -1.97; O 0.37 -0.32 -3.07; O 0.30 2.58 -1.73; O 1.99 2.06 1.33; O 1.22 0.20 2.96; Zn 2.12 -0.76 -2.30; O -0.74 2.02 2.44; In 2.09 2.50 -0.71; Zn -2.90 -1.69 -0.41", "its_own_atoms'_wavenumbers_cm⁻¹": [368, 285, 181], "of_which_the_images'_correction_in_r²SCAN_eV": 0.1, "to_add_for_a_free_energy_eV": {"against": "1 bar of F₂"}}], "note_on_the_runs": "A run of rough relaxations has up to four, with the time of all and the steps of the longest.", "run_times": ["rough r²SCAN relaxations of a search, in our DFT code, 20 runs (162 to 163 atoms): 85 to 2,241 s each on 4 vCPUs (AMD EPYC, Intel Xeon).", "relaxations with a learned potential, and not DFT (163 atoms): 6 s on one shared H100.", "r²SCAN relaxation and single point, in our DFT code, 2 runs (162 to 163 atoms): 164 to 289 s each on 8 vCPUs (AMD EPYC, Intel Xeon).", "single points in HSE06, DD-PBE0, HISS, with the search for lower states, in our DFT code (163 atoms): 55 s on one H100.", "HSE06 relaxation and single point, in our DFT code (163 atoms): 31 s on one H100.", "r²SCAN force constants by finite differences, in our DFT code, 2 runs (162 to 163 atoms): 231 to 693 s each on 8 vCPUs (AMD EPYC, Intel Xeon).", "the molecule F₂ in each method, with its modes, in our DFT code (2 atoms): 385 s on 8 vCPUs (Intel Xeon).", "rough r²SCAN relaxations of a search, in our DFT code (162 atoms): 8 s on one H200.", "r²SCAN relaxation and single point, in our DFT code (162 atoms): 12 s on one H200.", "single points in HSE06, DD-PBE0, HISS, with the search for lower states, in our DFT code (162 atoms): 41 s on one H200.", "HSE06 relaxation and single point, in our DFT code (162 atoms): 25 s on one H200.", "single points in r²SCAN, HSE06, DD-PBE0, HISS, with the search for lower states, in our DFT code (162 atoms): 126 s on one H200.", "single points in HSE06, with the search for lower states, in our DFT code (162 atoms): 39 s on one H200."]}